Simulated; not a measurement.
{"formula": "VPt3", "space_group": "I4/mmm", "property": "relaxed structure and ground state", "method": {"name": "SCAN", "program": "VASP 6.6.1", "in_general": "The crystal is relaxed with density functional theory in VASP, a plane-wave PAW code, using SCAN, a meta-GGA functional, with spin. DFT starts from a learned potential's guess (PET-MAD or PET-OMat) where that lies near the starting structure, and from the starting structure too where the guess goes far. A few collinear magnetic orders are tried wherever a moment survives, and the relaxation keeps the starting symmetry unless such an order lowers it. All this is at 0 K, for perfectly ordered crystals, without zero-point energy, spin–orbit coupling, a Hubbard U or long-range dispersion forces. VASP gives the energies, forces and stresses, and our own optimiser moves the atoms and the cell, with the stress corrected for the finite cutoff."}, "structure": {"cell": {"a": 3.826, "c": 7.867}, "sites": [["V", "2a", 0, 0, 0], ["Pt", "2b", 0, 0, 0.5], ["Pt", "4d", 0, 0.5, 0.25]], "relaxed_in": "SCAN", "starting_structure": "a measured one from the Crystallography Open Database", "before_relaxation": {"space_group": "I4/mmm", "cell": {"a": 3.861, "c": 7.824}, "sites": [["V", "2a", 0, 0, 0], ["Pt", "2b", 0, 0, 0.5], ["Pt", "4d", 0, 0.5, 0.25]]}}, "values": {"volume_Å3_per_atom": 14.4, "density_g_per_cm3": 18.35, "formation_energy_eV_per_atom": -0.606, "band_gap_eV": 0.0, "magnetic_order": "antiferromagnetic", "net_spin_moment_μB_per_formula_unit": 0.0, "largest_atomic_spin_moment_μB": 1.27}, "measured": ["Measured at an unlisted temperature: a = 3.861 Å and c = 7.824 Å (Dwight et al., Acta Crystallographica 14, 75, 1961; COD 2311011). The relaxed volume is 1.3% smaller."], "notes_on_the_results": {"notes": ["Relaxed VPt₃: space group I4/mmm, 4 atoms in the primitive cell, 14.40 Å³ per atom, 18.35 g/cm³", "Neighbours: V has 12 Pt (4 at 2.71 and 8 at 2.74 Å) [cuboctahedron]. Pt1 has 4 V at 2.71 Å and 8 Pt at 2.74 Å [cuboctahedron]. Pt2 has 8 Pt (4 at 2.71 and 4 at 2.74 Å) and 4 V at 2.74 Å [cuboctahedron]. The shortest V–V distance is 3.83 Å.", "Formation energy: −0.606 eV per atom, from bcc V (space group Im-3m, ferromagnetic in SCAN, unlike the real metal) and fcc Pt (space group Fm-3m, ferromagnetic in SCAN, unlike the real metal).", "Magnetism: antiferromagnetic, with no net moment. Spins are opposed in all of the V–V pairs at 3.83 Å and in half at 4.77 Å. The spins form alternating (110) layers, 2.7 Å apart. The moments within atomic spheres, whose radii are about 0.4 of each atom's shortest bond and so grow with it, are V ±1.27, Pt1 ±0.10 μB.", "This is the lowest state found from five collinear starts. On the structure relaxed from parallel spins, rougher runs with fewer k-points give the states these energies in meV per V, by the share of V–V pairs that are opposed: this order (all at 3.82 Å and half at 4.78 Å), −9.1; parallel, 0; none at 3.82 Å and all at 4.78 Å, +5.5; half at 3.82 Å and half at 4.78 Å, +72. With each relaxed and with the full k-points, this state lies 6.9 meV per V below parallel spins. The list leaves out the state without moments, which lies at +99.", "Band gap (SCAN): none, so it is a metal. The density of states at the Fermi level, averaged over about 0.1 eV, is 0.67 per eV per atom."]}, "run_times": {"this_calculation": ["The learned potential PET-OMat, first guess at the structure, which DFT may not use (4 atoms): 9 s on 4 vCPUs (Intel Xeon).", "VASP, SCAN single point, 8 runs (light settings): from 2.2 min (4 atoms, 400 k-points) to 14 min (8 atoms, 216 k-points, spin-polarised) on 4 vCPUs (AMD EPYC), summing to 41 min.", "VASP, SCAN single point, 3 runs (8 atoms, spin-polarised): from 4.8 min (256 k-points, light settings) to 30 min (1,000 k-points) on 16 vCPUs (AMD EPYC), summing to 56 min.", "The learned potential PET-OMat, finite-difference Hessian to precondition DFT's relaxation, 6 runs: from 7 s to 13 s (both of those: 4 atoms) on 4 vCPUs (Intel Xeon), summing to 55 s.", "VASP, SCAN relaxation, 4 runs (spin-polarised): from 6.2 min (4 atoms, 400 k-points, 4 steps) to 38 min (8 atoms, 192 k-points, 4 steps) on 16 vCPUs, summing to 80 min.", "VASP, SCAN relaxation, 2 runs (8 atoms, spin-polarised, 3 steps): 24 min (400 k-points) and 30 min (1,000 k-points) on 32 vCPUs (AMD EPYC).", "VASP, SCAN single point with band energies (8 atoms, 1,000 k-points, bands at 179 k-points, spin-polarised): 23 min on 32 vCPUs (AMD EPYC).", "Together these used 80 vCPU-hours."]}}